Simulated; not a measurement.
{"formula": "RbZr2(PO4)3", "space_group": "R-3c", "property": "point defect", "of": {"defect": "Er on Zr's site"}, "method": {"name": "HSE06 supercell at one k-point, with the atoms held where r²SCAN left them after a search in PBEsol, and corrected for its size, with the 4f electrons of Er held in the core, as many as Er³⁺ has", "program": "VASP 6.6.1, with our DFT code for the band gap and the permittivities, and pydefect 0.10.1 for the correction", "known_error": "This sort of defect wasn't checked systematically, but donors' levels deeper than 0.1 eV were 0.3 eV from measured ones on average, and anion vacancies' 0.5 eV; any level at which the 4f shell of Er gains or loses an electron is missing, and so is any charge that needs one; it binds localised holes less deeply than our study in r²SCAN, by up to 2 eV in the widest gaps."}, "notes": ["Charges from +1 to −1 were calculated, in a supercell of 108 atoms whose images lie 9.6 Å apart. There, at one mean-value k-point, away from Γ, VASP relaxed nine defect structures with PBEsol, and then, with r²SCAN, the best at each charge that the defect held. A relaxation stops, often at its first step in the second functional, once it is predicted to gain under 4 meV more in the first or 8 meV in the second, and that gain is counted. One that runs out of steps may have up to 50 meV left. The size correction (after Kumagai and Oba) uses a static permittivity of 9.5 to 9.7 by axis.", "The 4f electrons of Er are held in the core, so any band edge, level or trapping that they would bring is left out.", "Only the nearest neighbours are listed, so longer bonds may be left out.", "The remaining notes are on the crystal's structure and ground state.", "The gap in r²SCAN is typically 20 to 30% too narrow, by our tests."], "caution": "Some of these results are doubtful; see the notes after them.", "values": {"host_band_gap_eV": 6.33, "stable_charges": [0, -1], "further_charges_may_be_stable": true, "transition_levels": [{"charges": "0/-1", "above_valence_band_eV": null, "below_conduction_band_eV": null}]}, "structure": {"cell": {"a": 8.707, "c": 24.529}, "sites": [["Rb", "6b", 0, 0, 0], ["Zr", "12c", 0, 0, 0.1511], ["P", "18e", 0.2848, 0, 0.25], ["O", "36f", 0.0262, 0.2017, 0.9004], ["O", "36f", 0.0548, 0.2143, 0.2009]], "relaxed_in": "r²SCAN", "starting_structure": "a calculated one from the Materials Cloud three-dimensional crystals database, as copied in the data set Massive Atomic Diversity"}, "ground_state": {"method": "r²SCAN", "program": "our DFT code", "energy_above_hull_meV_per_atom": 0, "magnetic_order": "none"}, "notes_on_the_results": {"notes": ["VASP then ran HSE06 on two of the defect's structures and on the perfect cell, with the atoms held. Those are the states that were stable in r²SCAN or might become so, and the hybrid hasn't tested any other charge. The valence-band top is the perfect cell's highest level, moved by r²SCAN's step from its k-point to the true top, and the gap of 6.3 eV is HSE06's by our DFT code.", "As the Fermi level rises through the gap, the defect's charge goes from 0 to −1. (0/−1) isn't settled: at a charge of 0, the study in r²SCAN, with self-interaction taken out, traps its hole, and the hybrid binds it less than that study does, and by under 0.6 eV if at all, on a structure from that study. It isn't known whether the defect can turn positive.", "Counting from the valence-band top, the study from r²SCAN's energies, in the same gap, has (0/−1) at 1.49 eV. That study's energy at a charge of 0 isn't plain r²SCAN's, whose self-interaction tends to spread a carrier. The trapped hole's energy is taken from its orbital, as calculated in the same structure without that carrier.", "At a charge of −1, it has 6 O at 2.19 Å, where Zr had 6 O at 2.08 Å.", "With self-interaction taken out, the study in r²SCAN traps a hole 1.49 eV from the valence-band top, at a charge of 0. Methods can differ by half an eV or more on such a carrier, even on one structure.", "These further numbers aren't settled. A state at a charge of 0 isn't counted, since a carrier is bound less than in r²SCAN with its self-interaction taken out. If it is counted, then by HSE06's own states, at 0 and −1, (0/−1) lies 0.57 eV above the valence-band top.", "No starting structure put a second hole into the first one's distortion, so a state with two may lie lower than any here, which would deepen its level or add one.", "HSE06 often makes so wide a gap too narrow, by a few tenths of an eV or, in the widest, by over 2 eV, so levels may lie further from one edge or both than is given, and one just inside the true gap may be missed."]}, "run_times": {"this_property": ["Our DFT code, r²SCAN single point (36 atoms, 25 k-points): 17 s on 4 vCPUs (Intel Xeon).", "Our DFT code, HSE06 single point with band energies (36 atoms, 16 k-points, bands at 2 k-points): 89 s on 16 vCPUs (AMD EPYC).", "Our DFT code, r²SCAN single point with band energies (36 atoms, 50 k-points, bands at 4 k-points): 13 s on 16 vCPUs (Intel Xeon).", "Our DFT code, r²SCAN DFPT Γ-point phonons, permittivity and Born charges with their ground state (36 atoms, 25 k-points, further k-points of its own for the field's response): 81 s on 16 vCPUs (AMD EPYC).", "pydefect, finite-size charge corrections, 18 runs: 2 to 5 s each on 4 vCPUs, summing to 55 s.", "Its runs, timed or not, include those on the perfect crystal, and the semilocal search for the defect's structures."]}}